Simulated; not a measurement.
{"formula": "Ca3Cu6Si2", "space_group": "Im-3m", "property": "electric field gradients and quadrupole couplings", "method": {"name": "r²SCAN", "program": "dft", "known_error": "In our tests on 74 crystals, none a known magnet or with a U, 83 quadrupole couplings lay typically 10% from the measured ones, but small ones can be far off, and in four salts with nearly degenerate d orbitals Fe's Mössbauer splittings were mostly 1.6 to 3 times too large."}, "notes": ["The gradients are for atoms at rest. Vzz is the tensor's principal value of largest size. A coupling is the size of eQVzz/h, for the isotope's tabulated quadrupole moment Q (Stone, IAEA, INDC(NDS)-0833, 2021).", "The gradients are those of the magnetic state, whose order, uneven filling of the orbitals or slight distortion can give a site a gradient or an asymmetry that the structure's symmetry forbids. Where it makes a site's atoms differ, the largest is given. An NQR line leaves out the hyperfine field of that order, which would split it."], "caution": "Some of these results are doubtful; see the notes after them.", "structure": {"cell": {"a": 8.999}, "sites": [["Ca", "12e", 0.2814, 0, 0], ["Cu", "24h", 0, 0.3287, 0.3287], ["Si", "8c", 0.25, 0.25, 0.25]], "relaxed_in": "r²SCAN", "starting_structure": "a calculated one from the Alexandria database"}, "values": {"sites": {"Ca": {"Vzz_1e21_V_per_m2": 2.7, "asymmetry": 0.0, "isotope": "43Ca", "quadrupole_coupling_size_MHz": 2.67, "highest_NQR_line_MHz": 0.572}, "Cu": {"Vzz_1e21_V_per_m2": 4.63, "asymmetry": 0.15, "Vzz_axis": "along ⟨110⟩", "isotope": "63Cu", "quadrupole_coupling_size_MHz": 24.6, "highest_NQR_line_MHz": 12.4}, "Si": {"Vzz_1e21_V_per_m2": -1.79, "asymmetry": 0.0}}}, "ground_state": {"method": "r²SCAN", "program": "dft", "energy_above_hull_meV_per_atom": 23, "magnetic_order": "ferromagnetic", "kind_of_order_is_decided_in_this_method": false}, "notes_on_the_results": {"notes": ["Among the atoms of Cu, Vzz lies along 6 different directions.", "By Löwdin's projections, Cu's d orbitals hold 9.75 electrons, and dxy + dx²−y² − (dxz + dyz)/2 − dz² is −0.03, with z along the axis of Vzz. These counts move charge from anions to cations, so they compare only between sites with like neighbours, and to about 0.03 electron. A positive imbalance makes Vzz more positive, but uneven p orbitals, which aren't counted, often outweigh it.", "At Ca and Si, a coarser mesh of k-points may change the gradient by up to a quarter, or by 0.04 × 10²¹ V/m² where it is small.", "The remaining notes are on the crystal's structure and ground state.", "The magnetic order is undecided, since a rougher run with opposed spins, which are slight within the atomic spheres, ended near or below parallel spins and wasn't followed up. DFT often gives a metal weak moments that the real one lacks, so this one's may not be real."]}, "run_times": {"this_property": ["r²SCAN single point with electric field gradients, 2 runs (22 atoms, spin-polarised): 65 s (7×7×7 k-mesh) and 86 s (8×8×8 k-mesh) on 16 vCPUs (Intel Xeon).", "r²SCAN single point, 2 runs (22 atoms, 7×7×7 k-mesh, spin-polarised): 59 to 78 s each on 16 vCPUs (Intel Xeon).", "Together these used 77 vCPU-minutes."]}}